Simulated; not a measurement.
{"formula": "Mg11Ir4In9", "space_group": "Cmmm", "property": "relaxed structure and formation energy", "method": {"name": "r²SCAN", "program": "dft", "known_error": "On alloys and other crystals with few anions or none in our tests, it missed measured formation enthalpies by 0.05 eV per atom and volumes by 1.5% on average. Its competing phases and elements may have used any of our builds. Put on one zero, their energies agreed within 0.13 meV per atom in nine of ten, but about one magnetic run in fifty ended in another state."}, "notes": ["A learned potential took the relaxation's first steps, and DFT finished it. No distortion of lower symmetry was looked for, except any that an order of spins or orbitals brings, so the crystal may be unstable against one.", "The values with spin–orbit coupling rest on a further run, with no atom moved. All the others leave it out.", "The hull is built from a list of measured and predicted phases of these elements, in the same method. Most of those were relaxed by a learned potential and then loosely by DFT, which in a few left the potential's cell as it was.", "In our tests the cohesive energies of 22 transition metals missed by 0.4 eV per atom on average, and a compound carries its elements' errors in proportion.", "The states at the Fermi level are averaged over about 0.1 eV.", "A label such as Mg1 counts that element's sites, in the structure's order.", "The formation energy is relative to hcp Mg, fcc Ir and tetragonal In.", "Our list of phases has no other structure of this formula, so none was compared."], "values": {"formation_energy_eV_per_atom": -0.242, "energy_above_hull_meV_per_atom": 50, "cohesive_energy_eV_per_atom": 3.11, "band_gap_eV": 0.0, "states_at_fermi_level_per_eV_per_atom": 0.32, "unenhanced_sommerfeld_coefficient_mJ_per_K2_per_mol_of_atoms": 0.76, "density_g_per_cm3": 7.21, "volume_Å3_per_atom": 19.86, "magnetic_order": "none", "formation_energy_with_spin_orbit_eV_per_atom": -0.234, "band_gap_with_spin_orbit_eV": 0.0, "states_at_fermi_level_with_spin_orbit_per_eV_per_atom": 0.34, "dimensions_of_bonding": 3, "is_polar": false, "nearest_neighbours_Å": {"Mg–Ir": 2.68, "Ir–In": 2.85, "Mg–In": 2.94}, "neighbours": {"Mg1": "8 In at 3.06 Å and 4 Mg (2 at 3.25 and 2 at 3.28 Å) [cuboctahedron]", "Mg2 and Mg4": "4 Ir at 2.70 to 2.71 Å, 6 In at 3.08 to 3.20 Å and 2 Mg at 3.28 Å", "Mg3": "8 In (4 at 3.16 and 4 at 3.17 Å) and 5 Mg (1 at 3.25, 2 at 3.28 and 2 at 3.41 Å)", "Mg5": "2 Ir at 2.68 Å, 6 In (2 at 2.94, 2 at 2.96 and 2 at 3.15 Å) and 4 Mg (1 at 3.23, 2 at 3.28 and 1 at 3.41 Å)", "Ir": "6 Mg (2 at 2.68, 2 at 2.70 and 2 at 2.71 Å) and 3 In (1 at 2.85, 1 at 2.89 and 1 at 2.95 Å)", "In1": "4 Ir at 2.95 Å, 8 Mg (4 at 3.08 and 4 at 3.09 Å) and 2 In at 3.28 Å", "In2 and In3": "1 Ir at 2.85 to 2.89 Å, 8 Mg at 2.94 to 3.20 Å and 3 In at 3.00 to 3.28 Å [anticuboctahedron]"}, "shortest_distances_of_other_pairs_Å": {"Ir–Ir": 3.28}, "lowest_mixture_of_other_formulas": [{"formula": "Mg2IrIn", "space_group": "P6_3/mmc", "share_of_atoms": 0.583, "formation_energy_eV_per_atom": -0.379, "structure_is_from": "OQMD"}, {"formula": "MgIn", "space_group": "P4/mmm", "share_of_atoms": 0.292, "formation_energy_eV_per_atom": -0.136, "structure_is_from": "the Materials Project"}, {"formula": "MgIrIn4", "space_group": "I4/mcm", "share_of_atoms": 0.125, "formation_energy_eV_per_atom": -0.254, "structure_is_from": "OQMD"}], "energy_above_that_mixture_meV_per_atom": 50}, "structure": {"cell": {"a": 13.947, "b": 20.814, "c": 3.284}, "sites": [["Mg", "2a", 0, 0, 0], ["Mg", "4g", 0.3126, 0, 0], ["Mg", "4i", 0, 0.1563, 0], ["Mg", "4i", 0, 0.3746, 0], ["Mg", "8p", 0.2432, 0.1725, 0], ["Ir", "8q", 0.1503, 0.4, 0.5], ["In", "2c", 0.5, 0, 0.5], ["In", "8q", 0.1076, 0.2643, 0.5], ["In", "8q", 0.1496, 0.0734, 0.5]], "relaxed_in": "r²SCAN", "before_relaxation": {"source": "a calculated one from the Alexandria database", "space_group": "Cmmm", "cell": {"a": 14.241, "b": 21.107, "c": 3.26}, "sites": [["Mg", "2a", 0, 0, 0], ["Mg", "4g", 0.3147, 0, 0], ["Mg", "4i", 0, 0.1558, 0], ["Mg", "4i", 0, 0.3754, 0], ["Mg", "8p", 0.2425, 0.1741, 0], ["Ir", "8q", 0.1519, 0.3988, 0.5], ["In", "2c", 0.5, 0, 0.5], ["In", "8q", 0.1069, 0.2649, 0.5], ["In", "8q", 0.1512, 0.0734, 0.5]]}}, "notes_on_the_results": {"notes": ["No lower state came from starting with parallel or opposed spins."]}, "run_times": {"relaxation_and_ground_state": ["The learned potential PET-MAD, first guess at the structure, which DFT may not use (24 atoms): 11 s on 4 vCPUs (Intel Xeon).", "r²SCAN single point, 2 runs (24 atoms): 39 s (72 k-points, light settings) and 46 s (24 k-points, spin-polarised) on 4 vCPUs (Intel Xeon).", "r²SCAN single point, 9 runs: from 11 s (24 atoms, 80 k-points, light settings) to 41 s (24 atoms, 72 k-points, spin-polarised, light settings) on 16 vCPUs, summing to 3.5 min.", "r²SCAN relaxation, 2 runs (24 atoms): 34 s (99 k-points, 6 steps) and 51 s (192 k-points, 5 steps) on 16 vCPUs (Intel Xeon).", "r²SCAN single point with band energies (24 atoms, 108 k-points, bands at 104 k-points): 59 s on 16 vCPUs (Intel Xeon).", "r²SCAN single point with density of states (24 atoms, 81 k-points, 648-point k-mesh for the density of states): 31 s on 16 vCPUs (Intel Xeon).", "r²SCAN+SOC single point with density of states (24 atoms, 81 k-points, 648-point k-mesh for the density of states): 2.5 min on 16 vCPUs (Intel Xeon).", "Together these used 2.5 vCPU-hours."]}}